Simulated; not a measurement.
{"formula": "Nd2MoO6", "space_group": "I4_1/acd", "property": "orbital make-up of the electronic states", "method": {"name": "r²SCAN, with Löwdin's projections of the states", "program": "our DFT code", "known_error": "In our tests on 61 crystals, our DFT code and VASP agreed within 0.05 eV on a centre and 1 point on a share nine times in ten, but another choice of orbitals often changes a share by 10 to 60% of itself, and typically moves a centre by 0.1 eV, or by 0.3 for an early metal's d and 0.7 for a metal's p."}, "notes": ["Our DFT code projects the states on free atoms' orbitals, made orthogonal by Löwdin's method, and our own script averages over energy, so counts and shares are approximate.", "A shell's centre is the mean energy of the middle 80% of its filled states, over all its element's atoms, and its marks are the means around their 10% and 90% points. Its count includes its share of the bonds, so a formally empty shell has one too.", "What a shell has below the lowest energy that is counted, as in the 2s bands of N, O and F, is left out, so its count can be short.", "Energies are from the valence-band top, and states are counted down to −12 eV. A shell may have gaps between its marks, so its centre is a mean and needn't be a level. Weight in a distant band can pull a mark far out, and the centre too.", "The shares of the highest filled and the lowest empty state are means over any states that are degenerate with them. Those within 0.3 eV can differ, since a flatter band nearby can outweigh that state.", "The rest of the states lies in shells that aren't named, such as most elements' outer s, or in no orbital, as between the atoms. Most metals' empty p shells aren't projected on, so their neighbours' counts and shares take in part of that weight.", "The d shell of Nd is wide enough to take in part of the neighbours' states, so its weight in the filled states can be too high.", "The remaining notes are on the crystal's structure and ground state.", "Nd is calculated as trivalent, with its 4f electrons held in the core, so their moment and levels are left out. Its PAW file is pslibrary's, regenerated with an added f projector that was set by agreement with VASP.", "The gap in r²SCAN is usually too narrow, but the 4f levels that are left out, above all Pr's and Tb's, can really lie inside a wide gap, and make the real one narrower still."], "values": {"filled_shells": {"Nd 5d": {"electrons_per_atom": 1.2, "centre_eV": -2.16, "lower_mark_eV": -4.5, "upper_mark_eV": -0.8}, "Mo 4d": {"electrons_per_atom": 3.4, "centre_eV": -4.74, "lower_mark_eV": -5.5, "upper_mark_eV": -3.4}, "O 2p": {"electrons_per_atom": 4.8, "centre_eV": -2.33, "lower_mark_eV": -4.8, "upper_mark_eV": -0.6}}, "shares_within_0.3_eV_of_the_valence_band_top_percent": {"O 2p": 92, "Nd 5d": 4, "the rest": 3}, "shares_within_0.3_eV_of_the_conduction_band_bottom_percent": {"Mo 4d": 57, "O 2p": 32, "Nd 5d": 6, "the rest": 5}, "shares_of_the_highest_filled_state_percent": {"O 2p": 93, "Nd 5d": 4, "the rest": 3}, "shares_of_the_lowest_empty_state_percent": {"Mo 4d": 54, "O 2p": 29, "Nd 5d": 10, "the rest": 7}}, "structure": {"origin_choice": 2, "cell": {"a": 5.693, "c": 31.704}, "sites": [["Nd", "16d", 0, 0.25, 0.0381], ["Mo", "8a", 0, 0.25, 0.375], ["O", "16e", 0.2439, 0, 0.25], ["O", "32g", 0.1688, 0.0783, 0.8391]], "relaxed_in": "r²SCAN", "starting_structure": "a calculated one from the Materials Project"}, "ground_state": {"method": "r²SCAN", "program": "our DFT code", "energy_above_hull_meV_per_atom": 0, "magnetic_order_without_4f_moments": "none"}, "run_times": {"this_property": ["Our DFT code, r²SCAN single point with density of states (36 atoms, 5×5×5 k-mesh, 10×10×10 k-mesh for the density of states): 1.7 min on 16 vCPUs (AMD EPYC)."]}}